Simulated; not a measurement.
{"formula": "Ra2NpPuO6", "space_group": "Fm-3m", "property": "refractive index and optical absorption", "method": {"name": "r²SCAN by independent particles, moved to HSE06's gap, without excitons, local fields, phonons or spin–orbit coupling", "program": "dft", "known_error": "We have no test on magnets, and in our tests on 54 other crystals with direct gaps over 1.2 eV, it missed the refractive index measured below the gap by 3% on average."}, "notes": ["Spin–orbit coupling, which is left out, splits a partly filled f shell, and may change the gap and this spectrum markedly.", "The onsets share the error of HSE06's gap. We have no test on such magnets, and in our tests on four magnetic dioxides of actinides HSE06 missed the measured gap by 0.3 eV on average.", "The remaining notes are on the crystal's structure and ground state.", "Nearly all the compounds of Ra from which the hull is built are copies of like elements' compounds, so a missing competing phase is likelier than usual.", "A partly filled 5f shell has several states in r²SCAN, and a calculation can end in one that is up to 0.1 eV per atom above the lowest, with another gap and another ranking of the magnetic orders.", "The ground state's moments on neptunium and plutonium are the spins alone, without the orbital moments that spin–orbit coupling brings. The real moments on neptunium and plutonium, and their order, may be quite different, or they may vanish.", "r²SCAN puts the filled 5f levels of neptunium and plutonium too high and the empty ones too low, so the real gap may be much wider than r²SCAN's, as it was by 1.5 to 2 eV in our tests of three dioxides.", "With spin–orbit coupling a gap in r²SCAN is usually too narrow, so it needn't be nearer the real one than the gap without.", "r²SCAN can choose the wrong magnetic order, or give one to a crystal that really has none."], "caution": "Some of these results are doubtful; see the notes after them.", "values": {"refractive_index_at_long_wavelengths": 2.05, "electronic_permittivity": 4.22, "refractive_index_at_589_nm": 2.12, "abbe_number": null, "onset_of_direct_absorption_at_1_per_μm_eV": 2.86, "onset_above_band_gap_eV": 0.11, "onset_of_direct_absorption_at_10_per_μm_eV": 3.33, "direct_absorption_at_589_nm_per_μm": 0, "efficiency_of_an_ideal_solar_cell_0.5_μm_thick_by_direct_absorption_percent": 5.2}, "structure": {"cell": {"a": 8.907}, "sites": [["Ra", "8c", 0.25, 0.25, 0.25], ["Np", "4a", 0, 0, 0], ["Pu", "4b", 0.5, 0.5, 0.5], ["O", "24e", 0.2503, 0, 0]], "relaxed_in": "r²SCAN", "starting_structure": "a guess, made by putting other elements into another crystal's structure, with its cell estimated from like compounds, by learned potentials and a fit to DFT's volumes"}, "ground_state": {"method": "r²SCAN", "program": "dft", "energy_above_hull_meV_per_atom": 11, "magnetic_order": "antiferromagnetic", "kind_of_order_is_decided_in_this_method": false}, "notes_on_the_results": {"notes": ["Every transition is moved up by 2.05 eV, which makes the least direct gap 2.75 eV, as in HSE06. That is also its band gap.", "The transition across r²SCAN's least direct gap is forbidden or nearly so: its Kane energy 2|p|²/m is under 0.01 eV. The first transition at that point whose mean Kane energy is 1 eV or more lies 2.42 eV higher.", "The polarisations' onsets lie close together: their spread, from where one reaches 1 per μm to where all do, is 0.07 eV.", "Up to 10 eV, the mean ε₂, smoothed by 0.1 eV, has peaks of 0.66 at 3.0 eV, 1.1 at 3.4 eV, 0.41 at 4.1 eV and 2.3 at 6.0 eV.", "The mean index rises by 0.0657 from 656 to 486 nm, for an Abbe number of 17.0, which doesn't count, since the crystal absorbs at or near those wavelengths.", "Sunlight (AM1.5G) offers 3.5 mA/cm² above the band gap of 2.75 eV, of which a film 500 nm thick on a mirror, with no reflection at its front, absorbs 2.3. With only the radiative loss of a perfect absorber with that gap, a film's efficiency would be 5.2%. That is as uncertain as the absorption near the edge.", "The shift exceeds the gap that it corrects, so the strength of the absorption near the edge is uncertain. Where that absorption is strong, the index is uncertain too, even at long wavelengths. In a magnet one shift for all transitions is crude, and those within an ion's own shell, which colour many such crystals, are missing. Its magnetic order, with its orbitals, has less symmetry than the given structure, and so adds to any difference between polarisations. Domains, or warmth, would average that part out. With Np and Pu, spin–orbit coupling could lower the edge by anything from almost nothing to about 1.2 eV, and no value from this spectrum is corrected for that. If p, d or f levels of Np and Pu form a band edge, spin–orbit coupling mixes them, which can brighten a weak or forbidden transition, though not one that parity forbids. r²SCAN misplaces the f levels of Np and Pu, so the transitions from or to them are unreliable.", "The order of its spins splits polarisations that the given structure makes alike, so the spread of the onsets is unsure, and the birefringence may owe something to that order.", "The remaining notes are on the crystal's structure and ground state.", "The magnetic order is undecided, since the lowest states are too close to rank with confidence.", "The gap depends on the order: in r²SCAN and on the same k-points, another state, with a net moment of 7.0 μB per formula unit, has a gap that is 0.16 eV narrower.", "In its magnetic order, a distortion strains the crystal by up to 0.3% and shifts atoms by up to 0.05 Å, which is averaged out in the structure that is given."]}, "run_times": {"this_property": ["HSE06 single point with band energies, 2 runs (20 atoms, 16 k-points, bands at 3 k-points, spin-polarised): 3.9 to 5.7 min each on 32 vCPUs.", "PBEsol+U single point, 6 runs (20 atoms, 16 k-points, spin-polarised): 16 s to 3.5 min each on 4 vCPUs (Intel Xeon), summing to 9.8 min.", "PBEsol+U search for the lowest filling of the orbitals (20 atoms, 16 k-points, spin-polarised, light settings): 2.3 min on 4 vCPUs (Intel Xeon).", "r²SCAN single point with independent-particle optics, 2 runs (20 atoms, 108 k-points, spin-polarised): 49 s (1 k-point for the optics, 96 empty bands) and 57 min (139 empty bands, k·p interpolation between the k-points) on 16 vCPUs (Intel Xeon).", "Together these used 21 vCPU-hours."]}}